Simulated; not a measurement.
{"formula": "ErMnGe", "space_group": "Pnma", "property": "altermagnetism and spin splitting", "method": {"name": "r²SCAN", "program": "our DFT code", "known_error": "Its classing of a given order agreed with a second analysis for all 137 antiferromagnets in our tests, so it is as sure as the calculated order and structure."}, "notes": ["In the calculated order, spins are opposed in all of the Mn–Mn pairs at 3.02 Å and in none at 4.10 Å. The real crystal's pattern can be another.", "The class leaves out the moments of the 4f electrons that are held in the core, and so holds only while those have no order of their own.", "The remaining notes are on the crystal's structure and ground state.", "Er is calculated as trivalent, with its 4f electrons held in the core, so their moment and levels are left out. Its PAW file is pslibrary's, regenerated with an added f projector that was set by agreement with VASP.", "A non-collinear magnetic order, of which none was calculated, may be lower.", "r²SCAN can give a metal moments that are too large, or that the real one lacks, and can choose the wrong order.", "r²SCAN's large moments on Mn made several metals' volumes over 5% too large in our tests."], "structure": {"cell": {"a": 6.961, "b": 4.101, "c": 8.107}, "sites": [["Er", "4c", 0.0249, 0.25, 0.1814], ["Mn", "4c", 0.1418, 0.25, 0.5621], ["Ge", "4c", 0.2709, 0.25, 0.8802]], "relaxed_in": "r²SCAN", "starting_structure": "a measured one from the Crystallography Open Database"}, "values": {"is_altermagnet_without_4f_moments": false, "largest_spin_moment_within_a_sphere_without_4f_moments_μB": 3.74, "best_other_order_less_best_altermagnet_meV_per_magnetic_atom": -13}, "ground_state": {"method": "r²SCAN", "program": "our DFT code", "energy_above_hull_meV_per_atom": 0, "magnetic_order_without_4f_moments": "antiferromagnetic"}, "notes_on_the_results": {"notes": ["It isn't an altermagnet, since an inversion takes one spin's atoms to the other's, which makes the two spins' bands the same at every k-point. Of the orders that were searched, the best altermagnet lies 13 meV per Mn higher. That compares the best order of each sort on the structure and k-points of the search's rougher runs, and so leaves out what each gains by relaxing."]}}